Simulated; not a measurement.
{"formula": "Ca3GeO", "space_group": "Pm-3m", "property": "point defect", "of": {"defect": "Tm on Ca's site"}, "method": {"name": "HSE06 supercell at one k-point, with the atoms held where r²SCAN left them after a search in PBEsol, and corrected for its size, with the 4f electrons of Tm held in the core, as many as Tm³⁺ has", "program": "VASP 6.6.1, with our DFT code for the band gap and the permittivities, and pydefect 0.10.1 for the correction", "known_error": "This sort of defect wasn't checked systematically, but donors' levels deeper than 0.1 eV were 0.3 eV from measured ones on average, and anion vacancies' 0.5 eV; any level at which the 4f shell of Tm gains or loses an electron is missing, and so is any charge that needs one."}, "notes": ["The 4f electrons of Tm are held in the core, so any band edge, level or trapping that they would bring is left out.", "A DX centre isn't ruled out, since the search has missed that deep state of charge −1 in other such donors. Only the nearest neighbours are listed, so longer bonds may be left out.", "A shallow level's depth isn't the hybrid's own, since the model takes its mass and permittivity from the study in r²SCAN.", "The remaining notes are on the crystal's structure and ground state.", "A measured crystal that otherwise matches it is reported with a distortion to a lower symmetry, which the calculated one lacks."], "caution": "Some of these results are doubtful; see the notes after them.", "structure": {"cell": {"a": 4.705}, "sites": [["Ca", "3c", 0, 0.5, 0.5], ["Ge", "1a", 0, 0, 0], ["O", "1b", 0.5, 0.5, 0.5]], "relaxed_in": "r²SCAN", "starting_structure": "a calculated one from the Materials Project"}, "values": {"host_band_gap_eV": 0.49, "stable_charges": [1, 0], "transition_levels": [{"charges": "+1/0", "above_valence_band_eV": 0.49, "below_conduction_band_eV": 0.0, "kind": "shallow donor"}]}, "ground_state": {"method": "r²SCAN", "program": "our DFT code", "energy_above_hull_meV_per_atom": 0, "magnetic_order": "none"}, "notes_on_the_results": {"notes": ["Charges from +1 to −1 were calculated, in a supercell of 50 atoms whose images lie 10.5 Å apart. There, at one mean-value k-point, away from Γ, VASP relaxed seven defect structures with PBEsol, and then, with r²SCAN, the best at each charge that the defect held. A relaxation stops, often at its first step in the second functional, once it is predicted to gain under 4 meV more in the first or 8 meV in the second, and that gain is counted. One that runs out of steps may have up to 50 meV left. The size correction (after Kumagai and Oba) uses a static permittivity of 31, from our DFT code's perturbation theory with r²SCAN. That functional gives this crystal a direct gap of only 0.24 eV, so the permittivity is a rough one, from a coarse k-mesh that avoids the points of high symmetry.", "VASP then ran HSE06 on two of the defect's structures and on the perfect cell, with the atoms held. Those are the states that were stable in r²SCAN or might become so, and the hybrid hasn't tested any other charge. The valence-band top is the perfect cell's highest level, moved by r²SCAN's step from its k-point to the true top, and the gap of 0.5 eV is HSE06's by our DFT code.", "As the Fermi level rises through the gap, the defect's charge goes from +1 to 0. (+1/0) is shallow: no deeper state of its electron was found, and a hydrogen-like model with a calculated band mass of 0.17 free-electron masses binds it by under 0.01 eV. No negative state was found to be stable in the gap.", "Counting from the valence-band top, the study from r²SCAN's energies, in the same gap, has (+1/0) shallow, under 0.01 eV from the conduction-band bottom by a hydrogen-like model.", "At a charge of +1, it has 2 O at 2.25 Å and 4 Ge at 3.24 Å, where Ca had 2 O at 2.35 Å and 4 Ge at 3.33 Å.", "Another form of this crystal is 2 meV per atom lower, so this one may be unstable to a distortion that this supercell can't hold.", "The remaining notes are on the crystal's structure and ground state.", "In r²SCAN, a gap as narrow as this crystal's is often half the real one, or less."]}, "run_times": {"this_property": ["Our DFT code, r²SCAN single point (5 atoms, 5×5×5 k-mesh): 4 s on 4 vCPUs (AMD EPYC).", "Our DFT code, HSE06 single point (5 atoms, 128 k-points): 9 s on 16 vCPUs (AMD EPYC).", "Our DFT code, HSE06 single point with band energies (5 atoms, 128 k-points, bands at 2 k-points): 20 s on 16 vCPUs (AMD EPYC).", "Our DFT code, r²SCAN single point with band energies (5 atoms, 256 k-points, bands at 4 k-points): 6 s on 4 vCPUs (AMD EPYC).", "Our DFT code, r²SCAN DFPT permittivity and Born charges with their ground state (5 atoms, 5×5×5 k-mesh): 36 s on 4 vCPUs (AMD EPYC).", "Our DFT code, r²SCAN DFPT Γ-point phonons with their ground state (5 atoms, 5×5×5 k-mesh): 2.2 min on 4 vCPUs (AMD EPYC).", "pydefect, finite-size charge corrections, 7 runs: 2 s each on 4 vCPUs (AMD EPYC), summing to 14 s.", "Its runs, timed or not, include those on the perfect crystal, and the semilocal search for the defect's structures."]}}